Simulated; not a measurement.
{"formula": "SrInSn", "space_group": "P-6m2", "property": "relaxed structure and formation energy", "method": {"name": "r²SCAN", "program": "dft", "known_error": "On alloys and other crystals with few anions or none in our tests, it missed measured formation enthalpies by 0.05 eV per atom and volumes by 1.5% on average. Its competing phases and elements may have used any of our builds. Put on one zero, their energies agreed within 0.13 meV per atom in nine of ten, but about one magnetic run in fifty ended in another state."}, "notes": ["The values with spin–orbit coupling rest on a further run, with no atom moved. All the others leave it out.", "The hull is built from a list of measured and predicted phases of these elements, in the same method. Most of those were relaxed by a learned potential and then loosely by DFT, which in a few left the potential's cell as it was.", "The states at the Fermi level are averaged over about 0.1 eV.", "The formation energy is relative to fcc Sr (ferromagnetic in r²SCAN, unlike the real metal; the moments lower that metal by about 8 meV per Sr atom), tetragonal In and grey Sn.", "r²SCAN puts grey tin, the reference for Sn, about 0.1 eV per atom too far below white tin, the metal (against the real difference in Mehl et al., arXiv:2010.07168). So a metal's formation energy can be about 0.1 eV too high for each Sn atom, as our fit to measured intermetallics also finds, with a wide scatter. That changes its energy above the hull only where elemental Sn is a competing phase."], "caution": "Some of these results are doubtful; see the notes after them.", "structure": {"cell": {"a": 4.826, "c": 4.788}, "sites": [["Sr", "1a", 0, 0, 0], ["In", "1d", "1/3", "2/3", 0.5], ["Sn", "1f", "2/3", "1/3", 0.5]], "relaxed_in": "r²SCAN", "before_relaxation": {"source": "a guess, made by putting other elements into a known structure and scaling its cell", "space_group": "P-6m2", "cell": {"a": 4.704, "c": 5.185}, "sites": [["Sr", "1a", 0, 0, 0], ["In", "1d", "1/3", "2/3", 0.5], ["Sn", "1f", "2/3", "1/3", 0.5]]}}, "values": {"formation_energy_eV_per_atom": -0.536, "energy_above_hull_meV_per_atom": 97, "cohesive_energy_eV_per_atom": 3.02, "band_gap_eV": 0.0, "states_at_fermi_level_per_eV_per_atom": 0.39, "unenhanced_sommerfeld_coefficient_mJ_per_K2_per_mol_of_atoms": 0.91, "density_g_per_cm3": 5.52, "volume_Å3_per_atom": 32.19, "magnetic_order": "none", "formation_energy_with_spin_orbit_eV_per_atom": -0.54, "band_gap_with_spin_orbit_eV": 0.0, "states_at_fermi_level_with_spin_orbit_per_eV_per_atom": 0.39, "dimensions_of_bonding": 3, "is_polar": false, "nearest_neighbours_Å": {"In–Sn": 2.79, "Sr–In": 3.67}, "neighbours": {"Sr": "6 In at 3.67 Å and 6 Sn at 3.67 Å", "In": "3 Sn at 2.79 Å and 6 Sr at 3.67 Å", "Sn": "3 In at 2.79 Å and 6 Sr at 3.67 Å"}, "lowest_mixture_of_other_formulas": [{"formula": "SrIn2", "space_group": "P6_3/mmc", "share_of_atoms": 0.5, "formation_energy_eV_per_atom": -0.621, "structure_is_from": "the Materials Project"}, {"formula": "SrSn2", "space_group": "P6_3mc", "share_of_atoms": 0.5, "formation_energy_eV_per_atom": -0.604, "structure_is_by_analogy": true}], "energy_above_that_mixture_meV_per_atom": 77}, "notes_on_the_results": {"notes": ["DFT reaches this structure both by itself and after a learned potential has taken the relaxation's first steps. No distortion of lower symmetry was looked for, except any that an order of spins or orbitals brings, so the crystal may be unstable against one.", "The crystal lies 97 meV per atom above another structure of this formula, one built by analogy with a form of SrGaSn, in space group P6_3/mmc. That structure has a formation energy of −0.633 eV per atom and 31.5 Å³ per atom, and is listed with 12 atoms in its primitive cell. On its own mesh of k-points, that structure's gap is zero in r²SCAN.", "No lower state came from starting with parallel or opposed spins."]}, "run_times": {"relaxation_and_ground_state": ["The learned potential PET-MAD, first guess at the structure, which DFT may not use (3 atoms): 26 s on 4 vCPUs (Intel Xeon).", "r²SCAN single point, 8 runs: from 4 s (3 atoms, 5×5×5 k-mesh, spin-polarised) to 37 s (6 atoms, 256 k-points, spin-polarised, light settings) on 4 vCPUs (Intel Xeon), summing to 2.8 min.", "r²SCAN relaxation, 3 runs (3 atoms): from 16 s (6×6×6 k-mesh, 2 steps) to 23 s (8×8×8 k-mesh, 5 steps) on 4 vCPUs (Intel Xeon), summing to 56 s.", "r²SCAN relaxation (3 atoms, 14×14×14 k-mesh, 4 steps): 11 s on 16 vCPUs (Intel Xeon).", "r²SCAN single point with band energies (3 atoms, 8×8×8 k-mesh, bands at 200 k-points): 21 s on 4 vCPUs (Intel Xeon).", "r²SCAN single point with density of states (3 atoms, 12×12×12 k-mesh): 30 s on 4 vCPUs (Intel Xeon).", "r²SCAN+SOC single point with density of states (3 atoms, 12×12×12 k-mesh): 18 s on 16 vCPUs (Intel Xeon).", "Together these used 28 vCPU-minutes."]}}